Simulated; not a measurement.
{"property": "core-level binding energies and their shifts (XPS)", "surface": "bare C54-TiSi₂(001)", "species": "H2Se (hydrogen selenide), after a reaction on the surface. It is split into HSe (bonded to the surface's Si and Ti) and H (bonded to the surface's Si and Ti). Within the adsorbate 1 Se–H bond opened.", "structure_from": "r²SCAN+rVV10 in our DFT code relaxed it, after a search with a learned potential. That search was for the whole adsorbate and met this product on the way, so other products may lie lower, and the barrier to it wasn't calculated. In that functional it lies at -1.98 eV from the clean slab and the free adsorbate.", "series": ["Core levels of the products of the adsorption of the hydrides of Ge, As, Se and Br on bare C54-TiSi₂(001), changing the element", "Core levels of the products of the adsorption of the hydrides of group 16 on bare C54-TiSi₂(001), changing the element", "Core levels of the products of the adsorption of H2Se on bare silicides and aluminides, changing the compound"], "slab": "The slab was cut from the bulk crystal, with 4 atomic layers. The lowest 2 are held at the bulk's places. Here its cell has 32 Ti, 64 Si, Se and 2 H in all, on 1.57 nm², which makes 0.64 of the added species per nm². This four-layer slab takes a slight (2×1) distortion, which is calculated and not a measured one. The clean face is metastable, as a rearranged form of a slab of 96 atoms lies about 1.1 eV lower in r²SCAN+rVV10.", "definition": "A binding energy is the energy that takes one electron out of that atom's core shell, with the other electrons relaxed and the nuclei held, as in the main line of an X-ray photoelectron spectrum (XPS). It counts from the Fermi level. For a shift from a gas, the clean face's work function is added. A shift is this line less the other, so that a positive one is a higher binding energy. Its initial-state part is the change in the depth of the shell's Kohn–Sham level without a hole, and its final-state part is the rest, which is negative where the hole is better screened. Satellites, multiplets and vibrations are left out.", "method": "Plane-wave PAW DFT in VASP 6.6.1, in r²SCAN, RPBE and PBEsol, all on that one structure, with a cutoff of 450 eV, real-space projectors, Gaussian smearing of 0.15 eV, a Γ-centred 3×3 mesh, and the Coulomb kernel cut off across the vacuum. The PAW files are Ti_sv, Si_GW, Se_GW and H. Each energy is the difference of two self-consistent total energies, with and without the hole (ΔSCF). The hole is spherical and has no spin, and the rest of the core is frozen. The runs have no spin. The electron goes to the Fermi level. Our own classical correction, for a charge and its mirror image with the calculated dipole, takes out the repulsion of the hole's periodic images. Charges are Bader's, from critic2, and count the hole's own. They're only a rough guide to a shift, since a hole makes its atom's basin swell, and the border between two atoms of one element moves easily. So a species' gain of Bader electrons overstates what the hole draws from the slab, most of all where its atom is bonded to the surface. A bond here is a distance within about 0.4 Å of the sum of two covalent radii.", "scale": "The calculation gives only differences, so each functional is made to match one measured line of each element, which no shift depends on: Se 3d5/2 at 53.1 eV from the Fermi level in 2H-NbSe₂ (as given by Merentsov et al., 2023); Ti 2p3/2 at 453.8 eV from the Fermi level in titanium (as given by the X-Ray Data Booklet); Si 2p3/2 at 107.1 eV in SiH4 gas (our estimate from the 107.3 eV that Ozaki et al., 2016 give for Si 2p, which we take for the doublet's centre).", "known_errors": "Our lab check was on faces of metals, clean and with atoms or small molecules. r²SCAN missed 19 measured shifts of the substrate's own top atoms by 0.07 eV on average, or 20% of their mean size (RPBE by 0.06 eV and PBEsol by 0.06 eV), and by 0.1 at most, and had the right sign in 15 of the 15 of 0.2 eV or more. It missed 34 binding energies by 0.20 eV on average, or 0.05% (RPBE by 0.26 eV and PBEsol by 0.27 eV), and by 0.7 at most. In a change of those from one species or surface to another it missed by 0.29 eV, or 23% of the changes' mean size. That met our own marks. It had no case like this one, with such a species on this sort of substrate, so these values' errors may be larger. The scale of Se and Ti is set in a metallic crystal, and carries over to other materials less well. On such scales r²SCAN's binding energies of gases were off from measurements by -0.1 to +0.1 eV for Sn, -1.2 to -0.3 eV for Ti, -1.1 to -0.3 eV for Cr, +0.3 to +0.4 eV for Fe and +0.2 to +0.9 eV for Co (at most 0.3%), and no other element was tested. A distance between such a line and another element's has that error too, and shifts between like compounds should be surer. On the molecules by which we chose the PAW files, r²SCAN's shifts differed on average from those of all-electron PySCF, whose whole core relaxes, by 0.03 eV for Se (2%; 2 molecules; 0.03 eV in the final-state part alone), 0.09 eV for Ti (3%; 3 molecules; 0.10 eV in the final-state part alone) and 0.18 eV for Si (7%; 6 molecules; 0.11 eV in the final-state part alone). In tests on Al, Cu or Ru, a line moved by 0.02 eV on average and 0.07 at most with the holes twice as far apart, at the same coverage (6 holes, in PBEsol); by 0.01 eV on average and 0.02 at most with a finer k-mesh (6 holes, in PBEsol); by 0.04 eV on average and 0.14 at most with a cutoff of 600 eV and exact projectors (6 holes, in r²SCAN). At the top of a tall species the holes' distance moved one by 0.11 eV. No thicker slab of a metal was tested. No shift of a surface species from a free molecule was checked against measurements, and such a one also has the error of the face's vacuum level. The lines are for this coverage, and include the field of the species in the other cells. In three PBEsol tests outside metals, a quarter of the coverage moved a line by 0.14 to 0.37 eV, or 14 to 27% of the species' change to the vacuum level. A line also depends on its structure: bonds 0.02 Å shorter moved one molecule's Hf 4f by 0.22 eV.", "substrate": {"about": "Its own lines are of a hole in a supercell of 108 atoms of the bulk crystal, at the slab's calculated lattice. The scales' crystals have lattices of their own, so even a pure metal's line can differ a little from the one that sets its scale.", "binding_energy_eV": {"Ti 2p3/2": {"r²SCAN": 453.35, "RPBE": 453.39, "PBEsol": 453.36}, "Si 2p3/2": {"r²SCAN": 98.97, "RPBE": 99.08, "PBEsol": 99.16}}, "clean_face's_work_function_eV": {"r²SCAN": 3.76, "RPBE": 3.66, "PBEsol": 3.84}, "work_function_with_the_species_in_r²SCAN_eV": 3.82}, "lines": [{"line": "Se 3d5/2", "atom": "Se1", "which_is": "Se in HSe, bonded to H, and to Si and Ti of the surface", "atoms_like_it_with_itself": 1, "bond_lengths_ang": {"H": [1.48], "surface Si": [2.52], "surface Ti": [2.69]}, "height_over_the_clean_face's_outermost_heavy_atom_ang": 2.2, "binding_energy_eV": {"r²SCAN": 54.85, "RPBE": 54.68, "PBEsol": 54.62}, "shifts": [{"from": "free H2Se's Se bonded to 2 H", "eV": {"r²SCAN": -3.86, "RPBE": -3.93, "PBEsol": -3.75}, "initial-state_part_in_r²SCAN_eV": -0.1, "final-state_part_in_r²SCAN_eV": -3.76}], "in_r²SCAN": {"bader_charge_without_and_with_the_hole_e": [-0.46, -0.3], "species'_gain_of_bader_electrons_with_the_hole": 0.65, "correction_for_the_hole's_images_already_included_eV": 0.0}}, {"line": "Ti 2p3/2", "atom": "Ti2", "which_is": "surface Ti bonded to H and 8 Si, and to Se of the species", "atoms_like_it_with_itself": 1, "bond_lengths_ang": {"H": [1.98], "Si": "2.60 to 3.01", "species Se": [2.69]}, "height_over_the_clean_face's_outermost_heavy_atom_ang": 0.0, "binding_energy_eV": {"r²SCAN": 453.98, "RPBE": 453.97, "PBEsol": 453.93}, "shifts": [{"from": "the substrate's own line", "eV": {"r²SCAN": 0.63, "RPBE": 0.57, "PBEsol": 0.57}, "initial-state_part_in_r²SCAN_eV": 0.98, "final-state_part_in_r²SCAN_eV": -0.35}], "in_r²SCAN": {"bader_charge_without_and_with_the_hole_e": [1.31, 0.9], "correction_for_the_hole's_images_already_included_eV": 0.0}}, {"line": "Si 2p3/2", "atom": "Si3", "which_is": "surface Si bonded to 2 Si and 4 Ti, and to Se of the species", "atoms_like_it_with_itself": 1, "bond_lengths_ang": {"Si": [2.54, 2.55], "Ti": [2.61, 2.63, 2.81, 2.95], "species Se": [2.52]}, "height_over_the_clean_face's_outermost_heavy_atom_ang": 0.0, "binding_energy_eV": {"r²SCAN": 99.57, "RPBE": 99.63, "PBEsol": 99.73}, "shifts": [{"from": "the substrate's own line", "eV": {"r²SCAN": 0.59, "RPBE": 0.55, "PBEsol": 0.57}, "initial-state_part_in_r²SCAN_eV": 0.7, "final-state_part_in_r²SCAN_eV": -0.11}], "in_r²SCAN": {"bader_charge_without_and_with_the_hole_e": [-0.22, -0.8], "correction_for_the_hole's_images_already_included_eV": 0.0}}, {"line": "Si 2p3/2", "atom": "Si4", "which_is": "surface Si bonded to H, Si and 4 Ti", "atoms_like_it_with_itself": 1, "bond_lengths_ang": {"H": [1.62], "Si": [2.55], "Ti": [2.58, 2.64, 2.67, 3.03]}, "height_over_the_clean_face's_outermost_heavy_atom_ang": 0.0, "binding_energy_eV": {"r²SCAN": 99.5, "RPBE": 99.56, "PBEsol": 99.65}, "shifts": [{"from": "the substrate's own line", "eV": {"r²SCAN": 0.53, "RPBE": 0.48, "PBEsol": 0.49}, "initial-state_part_in_r²SCAN_eV": 0.63, "final-state_part_in_r²SCAN_eV": -0.1}], "in_r²SCAN": {"bader_charge_without_and_with_the_hole_e": [0.01, -0.62], "correction_for_the_hole's_images_already_included_eV": 0.0}}], "agreement_of_the_functionals": {"shifts_whose_sign_they_agree_on": 4, "shifts_whose_sign_they_disagree_on": 0, "their_mean_span": "0.08 eV, or 6% of the shifts' mean size"}, "clean_face's_top_atoms'_binding_energies_in_r²SCAN_eV": ["Si bonded to 2 Si and 4 Ti, 0.1 Å deep: 99.04", "Ti bonded to 8 Si, 0.1 Å deep: 453.74", "Ti bonded to 10 Si, 2.2 Å deep: 453.35", "Ti bonded to 10 Si, 2.1 Å deep: 453.68", "Si bonded to 2 Si and 5 Ti, 2.2 Å deep: 99.11"], "structure": {"about": "In Å, with z along the outward normal. The atoms with lines are numbered, and the rest of the species and the slab's nearest atoms follow.", "cell_ang": [[12.547, 0.0, 0.0], [-1.763, 12.492, 0.0], [0.0, 0.0, 20.0]], "atoms": ["Se1 0.00 0.00 0.00", "Ti2 -1.63 -0.03 -2.14", "Si3 1.07 -0.80 -2.14", "Si4 -3.22 -2.17 -2.20", "H -0.17 -1.38 0.52", "H -2.76 -1.19 -1.00", "Si 1.51 -1.90 -4.38", "Si -2.98 -3.44 -4.40", "Si 3.62 -0.90 -2.24", "Ti -3.85 -0.84 -4.33", "Si -2.06 1.23 -4.37", "Si -2.43 2.43 -2.27", "Ti 2.03 -3.23 -2.27", "Ti 0.64 0.69 -4.27", "Si -1.09 -1.42 -4.31", "Ti -2.54 -4.72 -2.28", "Si -0.64 -2.88 -2.17", "Si -5.29 -4.00 -2.22", "Si 0.12 2.22 -2.30", "Si -4.46 0.54 -2.31", "Ti 2.83 1.57 -2.24", "Ti -6.19 -1.58 -2.29", "Si -5.63 -2.90 -4.38", "Si 3.34 0.23 -4.37"]}, "run_times": ["the ground state of a slab in VASP, in PBEsol and then RPBE and then r²SCAN (99 atoms): 1,788 s on 16 vCPUs (Intel Xeon).", "a core hole of a slab in VASP, in PBEsol and then RPBE and then r²SCAN, 4 runs (99 atoms): 1,897 to 4,192 s each on 16 vCPUs (AMD EPYC, Intel Xeon)."]}